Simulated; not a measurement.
{"formula": "Pb2Cu(OH)4Cl2", "space_group": "P4mm", "property": "band gap", "method": {"name": "HSE06, without phonons or spin–orbit coupling, but for the values that name the coupling", "program": "dft", "known_error": "In our tests on nine magnetic oxides of copper, HSE06's gap was always wider than the measured one, by 1.4 eV on average."}, "notes": ["Whether the gap is direct is judged in the zone of the magnetic cell, which is twice as large as the crystal's primitive cell and folds its bands.", "Excitations within a partly filled d shell can absorb light far below this gap.", "That is with the moments along c, and is only an estimate, since a magnet's band edges may be other states in the two methods.", "The remaining notes are on the crystal's structure and ground state.", "r²SCAN binds monovalent Cu in oxides too weakly against divalent Cu and the metal, by about 0.1 eV for each Cu atom in our test against measurement. So it makes Cu₂O unstable against CuO and Cu, though the real one is stable. r²SCAN binds monovalent Cu in halides too weakly against divalent Cu and the metal, by 0.3 to 0.5 eV for each Cu atom in our tests against measurement. So it makes the real CuCl, CuBr and CuI unstable, and halides with less Cu too stable.", "r²SCAN+rVV10 can choose the wrong magnetic order, or give one to a crystal that really has none."], "structure": {"cell": {"a": 5.838, "c": 5.455}, "sites": [["Pb", "2c", 0.5, 0, 0], ["Cu", "1a", 0, 0, 0.3008], ["O", "4d", 0.235, 0.235, 0.2415], ["H", "4d", 0.3, 0.3, 0.3902], ["Cl", "1a", 0, 0, 0.7623], ["Cl", "1b", 0.5, 0.5, 0.6938]], "relaxed_in": "r²SCAN+rVV10", "starting_structure": "a measured one from the Crystallography Open Database"}, "values": {"band_gap_eV": 3.82, "gap_type": "direct", "least_direct_gap_eV": 3.82, "band_gap_with_spin_orbit_eV": 3.79, "sizes_of_the_largest_moments_within_atomic_spheres_μB": {"Cu": 0.76}}, "ground_state": {"method": "r²SCAN+rVV10", "program": "dft", "energy_above_hull_meV_per_atom": 5, "band_gap_eV": 1.58, "band_gap_with_spin_orbit_eV": 1.55, "magnetic_order": "antiferromagnetic"}, "notes_on_the_results": {"notes": ["The gap with spin–orbit coupling is HSE06's, less the 0.03 eV that the coupling takes from the gap in r²SCAN+rVV10 on this structure."]}, "run_times": {"this_property": ["HSE06 single point with band energies (26 atoms, 3×3×3 k-mesh, bands at 6 k-points, spin-polarised): 1.7 min on 16 vCPUs (AMD EPYC)."]}}